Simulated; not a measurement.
{"formula": "K2Zn(SO4)2·6H2O", "space_group": "P2_1/c", "property": "band gap", "method": {"name": "HSE06, without phonons or spin–orbit coupling, but for the values that name the coupling", "program": "dft"}, "caution": "The crystal's structure or ground state is in some doubt; see the notes after the results.", "structure": {"cell": {"a": 6.156, "b": 12.111, "c": 8.956, "beta": 104.42}, "sites": [["K", "4e", 0.3444, 0.1574, 0.6345], ["Zn", "2a", 0, 0, 0], ["H", "4e", -0.0027, 0.1915, 0.8563], ["H", "4e", 0.0737, 0.6011, 0.7718], ["H", "4e", 0.0922, 0.1241, 0.2542], ["H", "4e", 0.3211, 0.0876, 0.2201], ["H", "4e", 0.3293, 0.6452, 0.5274], ["H", "4e", 0.3384, 0.559, 0.3982], ["S", "4e", 0.2768, 0.6331, 0.0875], ["O", "4e", 0.0343, 0.1168, 0.8276], ["O", "4e", 0.0533, 0.6703, 0.1037], ["O", "4e", 0.1687, 0.1135, 0.1717], ["O", "4e", 0.2532, 0.5721, 0.9416], ["O", "4e", 0.2995, 0.5674, 0.4974], ["O", "4e", 0.3832, 0.5592, 0.2178], ["O", "4e", 0.4251, 0.7304, 0.0909]], "relaxed_in": "r²SCAN", "starting_structure": "a measured one from the Crystallography Open Database"}, "values": {"band_gap_eV": 6.93, "gap_type": "direct", "valence_top_at": "Γ", "conduction_bottom_at": "Γ", "least_direct_gap_eV": 6.93, "band_gap_with_spin_orbit_eV": 6.93}, "ground_state": {"method": "r²SCAN", "program": "dft", "energy_above_hull_meV_per_atom": 0, "band_gap_eV": 5.66, "magnetic_order": "none"}, "notes_on_the_results": {"notes": ["Spin–orbit coupling doesn't change the gap in r²SCAN on this structure, and so is taken not to change HSE06's.", "The remaining notes are on the crystal's structure and ground state.", "Learned potentials relaxed some other structures of this formula and put them higher, and DFT didn't calculate them, so one may still be lower."], "on_the_method": {"known_error": "In our tests on 19 crystals other than halides to which it gave over 6 eV, HSE06 missed the measured gap, mostly an edge of absorption, by 0.65 eV on average, and was usually too narrow."}}, "run_times": {"this_property": ["HSE06 single point with band energies (62 atoms, 12 k-points, bands at 6 k-points): 38 s on 32 vCPUs (AMD EPYC).", "r²SCAN+SOC single point with band energies (62 atoms, 20 k-points, with a search for the band edges over many further k-points): 49 s on 16 vCPUs (AMD EPYC).", "Together these used 33 vCPU-minutes.", "Of these, the runs added for a study of the band edges with spin–orbit coupling (methods run: r²SCAN+SOC) used 13 vCPU-minutes.", "A calculation may also rest on runs that weren't added for it."]}}